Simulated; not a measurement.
{"formula": "CaBi2", "space_group": "Cmcm", "property": "relaxed structure and ground state", "method": {"name": "rVV10", "program": "VASP 6.6.1", "in_general": "The crystal is relaxed with density functional theory in VASP, a plane-wave PAW code, using rVV10, a nonlocal van der Waals functional, with spin. DFT starts from a learned potential's guess (PET-MAD or PET-OMat) where that lies near the starting structure, and from the starting structure too where the guess goes far. A few collinear magnetic orders are tried wherever a moment survives, and the relaxation keeps the starting symmetry unless such an order lowers it. All this is at 0 K, for perfectly ordered crystals, without zero-point energy, spin–orbit coupling or a Hubbard U. VASP gives the energies, forces and stresses, and our own optimiser moves the atoms and the cell, with the stress corrected for the finite cutoff."}, "structure": {"cell": {"a": 4.791, "b": 17.364, "c": 4.608}, "sites": [["Ca", "4c", 0, 0.099, 0.25], ["Bi", "4c", 0, 0.4346, 0.25], ["Bi", "4c", 0, 0.7416, 0.25]], "relaxed_in": "rVV10", "starting_structure": "a measured one from the Crystallography Open Database", "before_relaxation": {"space_group": "Cmcm", "cell": {"a": 4.697, "b": 17.069, "c": 4.613}, "sites": [["Ca", "4c", 0, 0.0974, 0.25], ["Bi", "4c", 0, 0.4342, 0.25], ["Bi", "4c", 0, 0.7449, 0.25]]}}, "values": {"volume_Å3_per_atom": 31.94, "density_g_per_cm3": 7.94, "formation_energy_eV_per_atom": -0.537, "band_gap_eV": 0.0, "magnetic_order": "none"}, "measured": ["Measured at an unlisted temperature: a = 4.697 Å, b = 17.069 Å and c = 4.613 Å (Winiarski et al., Physical Chemistry Chemical Physics, 2016; COD 7226121). The relaxed volume is 3.6% larger. In the measured cell, the relaxed fractional coordinates put every atom within 0.06 Å of its measured place."], "notes_on_the_results": {"notes": ["Relaxed CaBi₂: space group Cmcm, 6 atoms in the primitive cell, 31.94 Å³ per atom, 7.94 g/cm³", "Neighbours: Ca has 10 Bi at 3.37 to 3.73 Å and 2 Ca at 4.14 Å. Bi1 has 2 Bi at 3.24 Å and 6 Ca (4 at 3.37 and 2 at 3.73 Å). Bi2 has 4 Bi at 3.34 Å and 4 Ca (2 at 3.45 and 2 at 3.60 Å).", "Formation energy: −0.537 eV per atom, from fcc Ca (space group Fm-3m) and rhombohedral Bi (space group R-3m).", "Magnetism: no moments survive from a start with parallel spins.", "Band gap (rVV10): none, so it is a metal. The density of states at the Fermi level, averaged over about 0.1 eV, is 0.35 per eV per atom."]}, "run_times": {"this_calculation": ["VASP, rVV10 single point, 2 runs (6 atoms): 54 s (32 k-points, spin-polarised, light settings) and 84 s (280 k-points) on 16 vCPUs.", "The learned potential PET-OMat, finite-difference Hessian to precondition DFT's relaxation, 2 runs (6 atoms): 8 s each on 4 vCPUs (Intel Xeon).", "VASP, rVV10 relaxation, 2 runs (6 atoms): 3.8 min (100 k-points, 5 steps) and 4.9 min (280 k-points, 4 steps) on 16 vCPUs.", "VASP, rVV10 single point with band energies (6 atoms, 280 k-points, bands at 125 k-points): 2.7 min on 16 vCPUs (AMD EPYC).", "Together these used 3.7 vCPU-hours."]}}